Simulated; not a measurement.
{"formula": "LaMg2Ru", "space_group": "Cmcm", "property": "plasma frequency and Fermi velocity", "method": {"name": "r²SCAN", "program": "The DFT code and BoltzTraP2 26.3.1", "known_error": "In our tests on 28 metals, its plasma frequencies missed the measured ones by 13% in the median and were mostly too high, most of all in the magnets Fe and FeSn, at 1.7 and 2.6 times the measured."}, "notes": ["BoltzTraP2 interpolated the bands from 3770 irreducible k-points. The sums over the Fermi surface are at 300 K, without spin–orbit coupling. The plasma frequency is Drude's, unscreened. All electrons are taken to have one mean free path λ, which isn't calculated. Correlations that make electrons heavier are left out."], "caution": "The crystal's structure or ground state is in some doubt; see the notes after the results.", "values": {"plasma_frequency_eV": 2.96, "rms_fermi_velocity_1e5_m_per_s": 3.17, "resistivity_times_mean_free_path_1e-16_ohm_m2": 20.2, "lowest_plasma_frequency_eV": 2.5, "highest_plasma_frequency_eV": 3.29, "resistivity_times_mean_free_path_along_best_axis_1e-16_ohm_m2": 16.7, "resistivity_times_mean_free_path_along_worst_axis_1e-16_ohm_m2": 23.5}, "structure": {"cell": {"a": 4.599, "b": 10.319, "c": 7.851}, "sites": [["La", "4c", 0, 0.0455, 0.25], ["Mg", "8f", 0, 0.3374, 0.0528], ["Ru", "4c", 0, 0.813, 0.25]], "relaxed_in": "r²SCAN", "starting_structure": "a calculated one from the Open Quantum Materials Database"}, "ground_state": {"method": "r²SCAN", "program": "dft", "energy_above_hull_meV_per_atom": 29, "magnetic_order": "none"}, "notes_on_the_results": {"notes": ["The plasma frequency is 3.29 eV along a, 3.04 along c and 2.50 along b, with a root mean square of 2.96. On their own k-mesh, these sums have 0.78 states per eV and atom at the Fermi level.", "The resistivity times λ is 16.7 × 10⁻¹⁶ Ω m² along a, 21.8 along c and 23.5 along b, with a harmonic mean of 20.2.", "The remaining notes are on the crystal's structure and ground state.", "The crystal lies 29 meV per atom above another structure of this formula, one built by analogy with a form of Ca₂LaRu, in space group Pnma."]}, "run_times": {"this_property": ["r²SCAN single point with band energies (8 atoms, 240 k-points, bands at 75 k-points): 18 s on 4 vCPUs (AMD EPYC).", "r²SCAN single point with band energies, 9 runs (8 atoms, 240 k-points): from 14 s (bands at 228 k-points) to 48 s (bands at 1,885 k-points) on 16 vCPUs (AMD EPYC), summing to 3.6 min.", "BoltzTraP2, band interpolation and Boltzmann transport, 4 runs (8 atoms, 6 bands): from 3 s (75 irreducible k-points) to 9 s (1,400 irreducible k-points) on 4 vCPUs (AMD EPYC), summing to 21 s.", "BoltzTraP2, band interpolation and Boltzmann transport (8 atoms, 6 bands, 3,770 irreducible k-points): 44 s on 32 vCPUs (Intel Xeon).", "Together these used 84 vCPU-minutes."]}}